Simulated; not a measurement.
{"formula": "HgIn2ZrBr6", "space_group": "R3", "property": "Bader charges", "method": {"name": "r²SCAN+rVV10, with Bader's analysis of the density", "program": "our DFT code", "known_error": "In our tests on over 100 crystals, our DFT code's and VASP's mean charges of an element differed by 0.01 e in the median, and by about 0.3 e at most, in perchlorates, where our DFT code's match a calculation with all the electrons."}, "notes": ["A Bader charge is not an oxidation state: in a salt it's usually smaller, and in an alloy it also counts how the atoms share the space.", "Our own script averages the atoms' charges, and gives any maximum of the density on a bond between two like atoms of a non-metal or metalloid to those atoms.", "The values leave out spin–orbit coupling.", "The remaining notes are on the crystal's structure and ground state.", "The gap of a halide in r²SCAN+rVV10 is typically 25 to 35% too narrow, by our tests."], "structure": {"cell": {"a": 7.42, "c": 23.278}, "sites": [["Hg", "3a", 0, 0, 0], ["In", "3a", 0, 0, 0.1415], ["In", "3a", 0, 0, 0.671], ["Zr", "3a", 0, 0, 0.5028], ["Br", "9b", 0.0827, 0.3221, 0.4393], ["Br", "9b", 0.0875, 0.7394, 0.237]], "relaxed_in": "r²SCAN+rVV10", "starting_structure": "a calculated one from the Alexandria database"}, "values": {"mean_charges_e": {"Hg": 0.02, "In": 0.77, "Zr": 2.25, "Br": -0.63}, "mean_basin_volumes_Å3": {"Hg": 46.8, "In": 29.9, "Zr": 12.8, "Br": 38.4}}, "ground_state": {"method": "r²SCAN+rVV10", "program": "our DFT code", "energy_above_hull_meV_per_atom": 93, "magnetic_order": "none"}, "notes_on_the_results": {"notes": ["The basins leave out 5% of the cell, where the density is under 0.001 electrons per bohr³."]}, "run_times": {"this_property": ["Our DFT code, r²SCAN+rVV10 single point with Bader charges (10 atoms, 100 k-points): 68 s on 4 vCPUs (Intel Xeon)."]}}